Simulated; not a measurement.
{"formula": "FeNi5Ir2", "space_group": "Pbam", "property": "Bader charges", "method": {"name": "r²SCAN, with Bader's analysis of the density", "program": "our DFT code", "known_error": "In our tests on over 100 crystals, our DFT code's and VASP's mean charges of an element differed by 0.01 e in the median, and by about 0.3 e at most, in perchlorates, where our DFT code's match a calculation with all the electrons."}, "notes": ["A Bader charge is not an oxidation state: in a salt it's usually smaller, and in an alloy it also counts how the atoms share the space.", "Our own script averages the atoms' charges, and gives any maximum of the density on a bond between two like atoms of a non-metal or metalloid to those atoms.", "Electrons between the atoms, as in an electride, count as an atom's unless the density has a maximum there.", "The values leave out spin–orbit coupling.", "The remaining notes are on the crystal's structure and ground state.", "r²SCAN puts the magnetic metals Cr, Fe and Co too low in energy beside many of their compounds, so one that has been made can seem unstable, most of all where that element is among its competing phases.", "r²SCAN can give a metal moments that are too large, or that the real one lacks, and can choose the wrong order."], "values": {"mean_charges_e": {"Fe": 0.69, "Ni": 0.13, "Ir": -0.67}, "mean_basin_volumes_Å3": {"Fe": 9.6, "Ni": 10.3, "Ir": 16.6}}, "structure": {"cell": {"a": 5.128, "b": 10.284, "c": 3.58}, "sites": [["Fe", "2a", 0, 0, 0], ["Ni", "2c", 0, 0.5, 0], ["Ni", "4g", 0.0095, 0.2478, 0], ["Ni", "4h", 0.2425, 0.6256, 0.5], ["Ir", "4h", 0.2461, 0.8741, 0.5]], "relaxed_in": "r²SCAN", "starting_structure": "a calculated one from the Alexandria database"}, "ground_state": {"method": "r²SCAN", "program": "our DFT code", "energy_above_hull_meV_per_atom": 50, "magnetic_order": "ferromagnetic"}, "run_times": {"this_property": ["Our DFT code, r²SCAN single point with Bader charges (16 atoms, 448 k-points, spin-polarised): 2.7 min on 16 vCPUs (Intel Xeon)."]}}